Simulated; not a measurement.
{"formula": "YCu3(OH)6Cl3", "space_group": "P-3m1", "property": "lattice thermal conductivity", "of": {"temperature_K": 600}, "method": {"name": "the phonons' Boltzmann equation with three-phonon, four-phonon and isotope scattering but none by spins, and wave-like tunnelling between branches, on forces from r²SCAN", "program": "The DFT code, phono3py 4.13 and FourPhonon 1.3, with our own scripts for the force constants", "known_error": "In our tests near 300 K, some in PBEsol, crystals that were too anharmonic for this method or had imaginary modes came out at 0.3 to 4 times the measured value."}, "notes": ["The crystal is taken as perfectly ordered, and any mixing of its elements on one kind of site, as in a solid solution, would usually lower the conductivity, and greatly if their masses differ widely.", "An element's sites are numbered in the order in which the structure lists them.", "Wavevectors q are in the reciprocal axes of the conventional cell.", "The remaining notes are on the crystal's structure and ground state.", "r²SCAN can choose the wrong magnetic order, or give one to a crystal that really has none."], "caution": "Some of these results are doubtful; see the notes after them.", "structure": {"cell": {"a": 6.765, "c": 5.587}, "sites": [["Y", "1a", 0, 0, 0], ["Cu", "3e", 0.5, 0, 0], ["O", "6i", 0.1915, 0.8085, 0.1321], ["H", "6i", 0.2071, 0.7929, 0.3037], ["Cl", "1b", 0, 0, 0.5], ["Cl", "2d", "1/3", "2/3", 0.6286]], "relaxed_in": "r²SCAN", "starting_structure": "a calculated one from the Open Quantum Materials Database"}, "values": {"conductivity_W_per_m_K": null}, "ground_state": {"method": "r²SCAN", "program": "dft", "energy_above_hull_meV_per_atom": 0, "magnetic_order": "antiferromagnetic"}, "notes_on_the_results": {"notes": ["The conductivity isn't settled, since the calculation gives its phonons a mean width of 21.9% of their frequencies, counting none as over 100%, which is too wide for the method, whose limit is 8%. That width may be the method's error, since the crystal has stiff bonds, with phonons up to 3593 cm⁻¹, and where such bonds swing, as in a molecular ion, this method can overstate four-phonon scattering. Without four-phonon scattering, whose calculated rates are unsure once they are so high, the mean width would be 5.0%. The fitted force constants give no imaginary phonon.", "The solution itself came to 1.70 W/(m K), as a mean over directions. That and the figures below may be far off, and count as no values. In our tests, crystals that were too anharmonic mostly came out at 0.4 to 0.9 times their measured conductivities, but CuI at 4 times. The force constants were fitted to the forces in 38 randomly displaced supercells, with Born charges found by perturbation theory with PBEsol+U, on the crystal as relaxed in that, with a U of 7 eV on Cu.", "By direction, the solution came to 1.48 W/(m K) in the plane of a and b, and 2.14 along c.", "The forces are those of the antiferromagnetic state that was calculated, at 0 K. Its spins then have less symmetry than the crystal, so the fit averages the force constants over their domains, and misses the harmonic forces by 1.5%. Heat that the spins carry is left out, and so is their scattering of phonons. That scattering would lower the lattice's part, above all where the spins are disordered. In our test at 300 K, MnF₂, MnO and MnTe, and NiO and Fe₂O₃ with a U, came out at 0.7 to 1.4 times their measured conductivities, but Cr₂O₃ at 3.4 times.", "The heat capacity is 2.87 MJ/(m³ K). In displacements as large as classical thermal motion's, the cubic forces are 26% of the harmonic ones. The strongest bonds set that figure, which says little of a loosely held atom. Over all the modes, most of which carry little heat, the phonons' widths are on average 21.9% of their frequencies, and would be 5.0% without four-phonon scattering. Four-phonon collisions make 32% of the scattering of those that carry the heat.", "Half of the heat is carried by phonons below 53 cm⁻¹, and nine tenths below 230, in a spectrum that reaches 3593 and whose widest gap runs from 985 to 3525. Half is carried by free paths of over 4.3 nm, in modes that hold 0.68% of the heat capacity. Half is carried by phonons that are faster than 2.7 km/s, and half by those that live longer than 1.4 ps. These medians follow whichever modes still carry the heat, so more scattering can raise them.", "By frequency, in steps of 50 cm⁻¹ from zero, the shares of the heat are 46, 20, 9, 9, 6, 0, 1, 2 and 3%, with 3% above 450. By branch, counted from the lowest at each wavevector, the first 6 carry 18, 26, 16, 1, 2 and 1%, and the other 51 together 35%.", "These are the 8 modes with the largest shares of the heat on this mesh of 343 wavevectors, each with its number of equivalent wavevectors, its frequency, speed and lifetime, and their joint share: branch 3 at q = (1/7, 0, 0), ×6, 47 cm⁻¹, 5.6 km/s, 4.4 ps, 10.4%; branch 2 at q = (1/7, 0, 0), ×6, 26 cm⁻¹, 3.1 km/s, 13 ps, 9.6%; branch 1 at q = (0, 1/7, 1/7), ×6, 33 cm⁻¹, 2.9 km/s, 11 ps, 6.7%; branch 3 at q = (1/7, 0, 1/7), ×6, 57 cm⁻¹, 4.2 km/s, 2.1 ps, 2.6%; branch 2 at q = (1/7, 1/7, 1/7), ×12, 48 cm⁻¹, 2.7 km/s, 3.0 ps, 2.5%; branch 1 at q = (1/7, 0, 0), ×6, 18 cm⁻¹, 2.0 km/s, 7.5 ps, 2.3%; branch 2 at q = (1/7, 1/7, 0), ×6, 44 cm⁻¹, 2.9 km/s, 4.7 ps, 2.3%; branch 2 at q = (0, 2/7, 1/7), ×6, 55 cm⁻¹, 2.8 km/s, 5.0 ps, 2.1%. The modes nearest Γ also stand for the longer waves that the mesh misses, so their shares, and those of the lowest frequencies, depend on the mesh. The four-phonon rates are sampled at random, so the lifetime and share of a mode that is scattered mostly that way can be far off.", "It would be 29% higher without four-phonon scattering, the same with one isotope of each element, and the same by relaxation times. Tunnelling between modes gives 57% of it, or 0.96 W/(m K), which is left out of the shares of the heat above. Our own correction for the longest sound waves, which phono3py's mesh samples poorly, gives 7% of the conductivity. In grains of 100 nm, whose walls scatter every phonon, it is 1.61 W/(m K), or 95% as much. That includes 0.96 W/(m K) of tunnelling, which was calculated again with the walls' scattering added to the modes' widths. Of the heat in those grains, tunnelling aside, half is carried below 57 cm⁻¹ and nine tenths below 339, and the lowest three branches carry 56%. With tunnelling, the conductivity within such a grain is 1.37 W/(m K) along a, 1.37 along b and 2.11 along c. Tunnelling isn't calculated again for the mean values without four-phonon scattering and with one isotope of each element, but is held at 0.96 W/(m K).", "By the fitted force constants, the lowest optical mode at Γ is 66 cm⁻¹, moving the atoms mostly perpendicular to c, with 55% of its kinetic energy on Cl (47% on Cl2) and 42% on Cu; and the lowest mode of the waves that double the cell, at M, is 39 cm⁻¹, moving the atoms mostly along c, with 58% of its kinetic energy on Y, 18% on Cu and 13% on O. Under 40 cm⁻¹ the fit can be off by tens of cm⁻¹, and can hide a weak instability. A mode can be low because its atoms are heavy, so these shares needn't show which atom is held most loosely.", "At 600 K its phonons are strongly damped. Heat then also shifts their frequencies, which is left out, and can change the value by a third or more. The widths and the four-phonon share may be too high, and the conductivity too low, since the crystal has stiff bonds, with phonons up to 3593 cm⁻¹, and where such bonds swing, as in a molecular ion, this method can overstate four-phonon scattering. Hydrogen's zero-point motion is large, and its effect on the force constants is left out. In our test, r²SCAN gave LiH 1.5 times its measured conductivity, and NaH 3 times a pressed pellet's.", "A separate calculation of its harmonic spectrum, by frozen waves, found no imaginary mode at its own wavevectors.", "The remaining notes are on the crystal's structure and ground state.", "A non-collinear magnetic order, of which none was calculated, is likely to be lower.", "In its magnetic order, a distortion shifts atoms by up to 0.03 Å, which is averaged out in the structure that is given.", "Without a U, the gap in r²SCAN of a compound with moments on an open d shell can be several times too narrow."]}, "run_times": {"this_property": ["Drawing of randomly displaced supercells: 4 s on 4 vCPUs (AMD EPYC).", "r²SCAN single point, 42 runs (spin-polarised): from 21 s (114 atoms, 4 k-points) to 2.0 min (190 atoms, 2×2×2 k-mesh) on 16 vCPUs (AMD EPYC), summing to 38 min.", "PBEsol+U single point, 2 runs (38 atoms, 24 k-points, spin-polarised): 30 to 37 s each on 4 vCPUs (AMD EPYC).", "PBEsol+U single point (38 atoms, 96 k-points, spin-polarised): 39 s on 16 vCPUs (AMD EPYC).", "PBEsol+U search for the lowest filling of the orbitals (38 atoms, 12 k-points, spin-polarised, light settings): 62 s on 4 vCPUs (AMD EPYC).", "PBEsol+U relaxation (38 atoms, 24 k-points, spin-polarised, 8 steps): 31 s on 16 vCPUs (AMD EPYC).", "PBEsol+U single point with band energies, 3 runs (38 atoms, 96 k-points, spin-polarised): from 43 s (bands at 10 k-points) to 71 s (bands at 64 k-points) on 16 vCPUs (AMD EPYC), summing to 2.7 min.", "PBEsol+U DFPT permittivity and Born charges with their ground state (38 atoms, 45 k-points, further k-points of its own for the field's response, spin-polarised): 3.2 min on 16 vCPUs (AMD EPYC).", "phono3py and FourPhonon, phonon Boltzmann transport with three-phonon scattering and randomly sampled four-phonon processes, after a fit of force constants to given forces (19 atoms, 343 three-phonon q-points): 2.2 min on 16 vCPUs (AMD EPYC).", "Together these used 13 vCPU-hours."]}}